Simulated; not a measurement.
{"formula": "Sc4GeTe2Se", "space_group": "P2/m", "property": "optical response and colour of a metal", "method": {"name": "r²SCAN", "program": "dft", "known_error": "In our tests on 21 metals, its reflectance near 633 nm missed the measured one by 4 percentage points in the median, but by 19 to 28 in copper, TiN and AuAl₂, and in an earlier test by 38 in VN."}, "notes": ["The spectrum is that of independent particles, without local fields or spin–orbit coupling. The free electrons' damping isn't calculated, but taken as 0.1 eV. The transitions between bands are smeared by 0.1 eV, and their lifetimes, which would smooth peaks and dips, are left out.", "A reflectance is a flat surface's at normal incidence, and the colour is that of its mirror reflection in daylight. They and ε are means over polarisations. The film is free-standing and has that mean ε, and the sunlight is AM1.5G. The sphere is far smaller than the wavelength, and a value for a range is a mean over photon energy. The dip is the lowest clear local minimum from 390 to 750 nm, and its place is only rough.", "The lowest plasmon is taken as the first energy at which ε₁ rises through zero with an ε₂ under 2, or under 5 if that zero is sharp. The strongest peak of energy loss can lie far higher. Over 8 eV ε₁ often grazes zero, so the plasmon can be many eV wide, and another zero could have counted. Its energy hasn't been tested against measurement."], "values": {"unscreened_plasma_energy_of_free_electrons_eV": 3.31, "least_unscreened_plasma_energy_over_polarisations_eV": 2.49, "polarisation_of_plasmon_and_onset": "in the direction in which the crystal conducts best", "lowest_plasmon_eV": 17.05, "interband_onset_eV": null, "reflectance_percent": {"450 nm": 32, "550 nm": 35, "633 nm": 38, "650 nm": 38}, "permittivity_at_633_nm": {"ε1": 5.5, "ε2": 11}, "dip_in_reflectance": {"wavelength_nm": 420, "reflectance_percent": 31}, "interband_ε2": {"0.5 eV": 13, "0.75 eV": 5.0, "1 eV": 7.3, "1.25 eV": 10, "1.5 eV": 10, "2 eV": 11, "3 eV": 7.9, "5 eV": 7.8}, "colour_CIELAB": {"L*": 66, "a*": 2, "b*": 5, "C*": 6}, "sunlight_absorbed_by_an_opaque_piece_percent": 60, "daylight_through_a_10_nm_film_percent": 42, "width_of_hyperbolic_range_eV": 0.22, "absorption_of_a_small_sphere_in_water_um2_per_um3": {"400 to 700 nm": 16, "700 to 1350 nm": 9.4}, "mean_interband_ε2_from_800_to_2500_nm": 8.4}, "structure": {"cell": {"a": 6.93, "b": 3.997, "c": 7.057, "beta": 109.07}, "sites": [["Sc", "2m", 0.2521, 0, 0.7837], ["Sc", "2n", 0.2303, 0.5, 0.2165], ["Ge", "1a", 0, 0, 0], ["Te", "1f", 0, 0.5, 0.5], ["Te", "1g", 0.5, 0, 0.5], ["Se", "1e", 0.5, 0.5, 0]], "relaxed_in": "r²SCAN", "starting_structure": "a calculated one from the Alexandria database"}, "ground_state": {"method": "r²SCAN", "program": "dft", "energy_above_hull_meV_per_atom": 6, "magnetic_order": "none"}, "notes_on_the_results": {"notes": ["The free electrons' plasma energy is 3.31 eV (3.7 at 4° from a, 3.6 along b and 2.5 nearly perpendicular to the ab plane). The plasmon is given for light polarised in the direction in which the crystal conducts best. That polarisation's ε₁ first rises through zero at 1.14 eV, but with an ε₂ of 6.6 that is too damped to count as a plasmon. The lowest zero that is sharp, or has little loss, is the plasmon at 17.05 eV.", "Up to 8 eV, the mean ε₂ of the transitions between bands has local peaks of 11 at 2.0 eV and 11 at 4.1 eV. For light polarised in the direction in which the crystal conducts best, the ε₂ of the transitions between bands is already over 1 at 0.3 eV, the lowest energy that is looked at, so no onset is given. A clear window, in which it stays under 1 just above the plasmon, is looked for only where the plasmon lies under 5 eV.", "At 633 nm, depending on the polarisation, the reflectance runs from 35 to 41%, a contrast of 6 points.", "Between 0.5 and 5 eV, a small sphere of it in water absorbs with its most prominent peak at 1.02 eV, where its cross-section for each volume is 11 μm² per μm³ and ε is −3.7 + 7.1i for the polarisation that absorbs most. By 5 eV that cross-section has risen further, to 53. The sphere's plasmon needs ε₁ near −3.5 and a small ε₂.", "From 0.70 eV to 0.92 eV the crystal is hyperbolic: ε₁ is negative for one polarisation and positive for another, and in both larger in size than ε₂. The loss matters least at 0.77 eV, where ε is −17 + 7.1i along b and 8.7 + 3.7i perpendicular to the ab plane. Its lower end is set by the positive ε₁, and just beyond it ε is 3.9 + 4.2i perpendicular to the ab plane. Its upper end is set by the negative ε₁, and just beyond it ε is −7.3 + 7.7i along a."]}, "run_times": {"this_property": ["r²SCAN single point with independent-particle optics (8 atoms, 336 k-points, 168-point k-mesh for the optics, 127 bands, k·p interpolation between the k-points): 2.2 min on 4 vCPUs (AMD EPYC)."]}}